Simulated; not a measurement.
{"material": "amorphous Al₇₉P₂₁ oxide", "nominal_atomic_percent": {"Al": 29.15, "O": 63.1, "P": 7.75}, "how_its_cells_were_made": "The learned potential PET-MAD-S 1.6 cooled 6 melts of about 103 atoms (starting temperature 3100 to 3500 K) at 69 to 77 K/ps, with its pressure corrected to DFT's, to 45% of their starting temperature, and then to 300 K in a few ps. VASP, in r²SCAN+rVV10 without spin, then relaxed each glass's atoms and volume at 0 K. Springs kept the hot anions from pairing. So fast a quench leaves more disorder than a real glass has, and the composition may really crystallise or unmix.", "cell": "Number 5 of 6. One cell's values scatter about the glass's.", "atoms_in_the_cell": {"Al": 30, "O": 65, "P": 8}, "structure": {"method": "A learned potential's quench, last relaxed in r²SCAN+rVV10 by our DFT code.", "cubic_cell_side_angstrom": 10.744, "positions_angstrom": {"Al": [[5.1, 9.95, 1.79], [1.31, 2.94, 9.29], [9.5, 9.2, 8.92], [10.08, 2.39, 0.25], [4.78, 4.42, 1.83], [0.24, 3.22, 4.26], [7.56, 8.36, 0.32], [8.25, 1.88, 5.33], [2.09, 0.16, 0.5], [8.75, 1.59, 2.45], [9.99, 9.95, 1.46], [4.76, 10.25, 6.87], [0.38, 5.47, 10.45], [7.69, 9.72, 3.86], [4.7, 8.78, 4.22], [0.66, 1.48, 6.35], [9.0, 1.61, 8.3], [3.86, 4.4, 8.13], [2.01, 8.88, 2.6], [8.09, 6.96, 3.31], [6.1, 1.99, 7.98], [3.02, 8.71, 9.01], [1.97, 9.61, 5.58], [5.04, 10.48, 9.98], [2.48, 1.04, 3.65], [1.8, 3.13, 1.65], [4.34, 2.74, 10.49], [7.32, 3.38, 10.57], [6.69, 4.43, 6.91], [1.09, 0.39, 8.63]], "O": [[4.52, 5.39, 3.36], [8.58, 10.56, 2.6], [7.54, 2.43, 9.09], [10.01, 8.44, 2.42], [8.08, 10.7, 5.43], [6.26, 9.4, 6.48], [6.97, 5.69, 3.82], [1.31, 10.61, 6.8], [5.02, 1.16, 6.89], [1.04, 3.89, 2.96], [1.89, 9.89, 9.53], [6.96, 1.54, 3.88], [3.13, 3.33, 9.32], [2.08, 1.38, 2.0], [3.78, 8.92, 2.67], [9.65, 1.7, 6.56], [7.77, 5.52, 7.84], [5.17, 7.25, 4.79], [0.02, 8.11, 8.26], [8.56, 9.03, 7.4], [5.63, 0.97, 1.88], [0.66, 3.71, 0.3], [9.1, 9.31, 10.69], [5.53, 3.24, 2.96], [1.31, 1.83, 4.76], [9.76, 6.2, 3.36], [0.59, 6.17, 6.77], [2.38, 7.73, 7.69], [1.4, 1.41, 10.22], [10.62, 6.43, 1.05], [5.56, 5.05, 5.72], [3.44, 3.39, 1.19], [8.46, 2.75, 1.06], [5.17, 1.42, 9.6], [3.82, 10.51, 0.53], [9.38, 2.41, 3.96], [7.49, 0.45, 7.79], [1.11, 9.69, 1.32], [9.79, 5.86, 9.34], [2.08, 5.9, 10.42], [0.91, 4.49, 8.44], [1.37, 7.27, 2.91], [6.14, 9.51, 0.28], [10.06, 0.12, 8.73], [4.35, 5.87, 0.83], [0.87, 8.27, 5.79], [7.32, 2.87, 6.43], [10.18, 1.05, 1.37], [7.51, 7.5, 1.76], [3.56, 7.85, 10.4], [0.41, 3.94, 5.94], [7.7, 5.06, 10.32], [5.71, 3.61, 0.39], [3.75, 9.47, 5.62], [4.44, 9.64, 8.52], [1.41, 1.99, 7.81], [5.98, 9.67, 3.4], [8.09, 8.21, 4.48], [4.14, 5.88, 9.03], [1.84, 10.12, 3.92], [2.7, 4.69, 6.78], [5.46, 3.73, 7.98], [10.06, 2.63, 9.3], [4.26, 1.27, 3.92], [7.83, 7.42, 9.52]], "P": [[1.19, 4.74, 6.97], [0.93, 7.64, 7.17], [7.61, 10.02, 6.78], [5.55, 5.82, 4.39], [8.27, 5.95, 9.23], [5.57, 1.76, 3.19], [3.55, 6.32, 10.39], [10.65, 7.04, 2.45]]}}, "density": {"method": "The volume that VASP's r²SCAN+rVV10 gave after the learned potential's quench.", "known_error": "It was 4% from the measured density (root mean square) in 45 oxide glasses and dense films.", "g_per_cm3": 2.81}, "thermal_conductivity": {"method": "Calculated by the harmonic theory of Allen and Feldman, in r²SCAN+rVV10 without spin, by our plane-wave PAW DFT code. That relaxed the cell's atoms again at its volume, to 0.003 eV/Å, and found its force constants by perturbation theory, at 500 eV and Γ. They were interpolated to 4×4×4 wavevectors, with the long-ranged forces of the Born charges. A mode's diffusivity sums its couplings to the others by the heat flux, and we gave that sum's delta function a Gaussian's standard deviation of 1.5 meV, which is four spacings of the lower half of the modes. The modes have Bose–Einstein statistics, and the structure is frozen at every temperature. Anharmonicity, the long free paths of sound waves, any electrons' heat and a film's interfaces are left out.", "known_error": "It usually reads low, and it failed its check on films. For about 55 bulk oxide glasses at room temperature, it gave a median 0.8 of the measured value, and 0.65 to 1.1 for eight in ten. About a quarter of those were measured as diffusivities, which we multiplied by our own heat capacities. For 19 oxide and nitride films the median was 0.8 too, but that range was 0.5 to 1.6, and it predicted the changes between one laboratory's films no better than assuming none. In–Zn and In–Ga–Zn oxides read 0.45 to 0.75, and no oxide of Hf or Zr could be checked. Other temperatures are nearly unchecked, and the cold values can be much lower still, as Si₃N₄'s was at 100 K.", "at_300_k_w_per_m_k": 1.11, "along_x_y_and_z_at_300_k_w_per_m_k": [1.16, 1.01, 1.16], "by_temperature_w_per_m_k": {"100 K": 0.476, "150 K": 0.711, "200 K": 0.887, "250 K": 1.02, "300 K": 1.11, "400 K": 1.23, "500 K": 1.31, "600 K": 1.35}}, "dielectric_response": {"method": "Perturbation theory in r²SCAN+rVV10 by our DFT code, on a shifted 2×2×2 mesh, with the ions' part from the harmonic modes at Γ. One soft mode can dominate that part in a cell.", "known_error": "These weren't themselves checked against measurements. In 356 oxide cells both constants were a median 2% above those of a method in VASP, whose static constant erred by about 25% against measured oxides. That one was 1.6 to 1.8 times too high for five of nine films with much La or Zr, and only 0.4 to 0.6 of the four highest measured constants, those of Nb₂O₅, SrTa₂O₆, LaLuO₃ and a bismuth borate.", "electronic_dielectric_constant": 2.53, "static_dielectric_constant": 7.68, "mean_born_charges_e": {"Al": 2.74, "O": -1.7, "P": 3.56}}, "run_times": ["r²SCAN+rVV10 relaxation, perturbation theory with a field and Allen–Feldman sums in our DFT code (103 atoms): 417 s on 16 vCPUs (AMD EPYC)."]}